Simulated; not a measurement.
{"formula": "Ni3Zn5", "space_group": "I4/mmm", "property": "electric field gradients and quadrupole couplings", "method": {"name": "r²SCAN", "program": "our DFT code", "known_error": "In our tests on 74 crystals, 83 quadrupole couplings of various elements lay typically 10% from the measured ones, and within 25% four times in five, though small ones can be far off."}, "notes": ["The gradients are for atoms at rest. Vzz is the tensor's principal value of largest size. A coupling is the size of eQVzz/h, for the isotope's tabulated quadrupole moment Q (Stone, IAEA, INDC(NDS)-0833, 2021). A site's number counts its element's sites in the structure's order."], "caution": "Some of these results are doubtful; see the notes after them.", "structure": {"cell": {"a": 3.707, "c": 14.089}, "sites": [["Ni", "2a", 0, 0, 0], ["Ni", "4e", 0, 0, 0.2481], ["Zn", "2b", 0, 0, 0.5], ["Zn", "8g", 0, 0.5, 0.1314]], "relaxed_in": "r²SCAN", "starting_structure": "a calculated one from the Alexandria database"}, "values": {"sites": {"Ni1": {"Vzz_1e21_V_per_m2": -0.91, "asymmetry": 0.0, "isotope": "61Ni", "quadrupole_coupling_size_MHz": 3.56, "highest_NQR_line_MHz": 1.78}, "Ni2": {"Vzz_1e21_V_per_m2": 2.36, "asymmetry": 0.0, "isotope": "61Ni", "quadrupole_coupling_size_MHz": 9.24, "highest_NQR_line_MHz": 4.62}, "Zn1": {"Vzz_1e21_V_per_m2": 4.24, "asymmetry": 0.0, "Vzz_axis": "along c", "isotope": "67Zn", "quadrupole_coupling_size_MHz": 12.5, "highest_NQR_line_MHz": 3.75}, "Zn2": {"Vzz_1e21_V_per_m2": 2.02, "asymmetry": 0.39, "Vzz_axis": "at right angles to c", "isotope": "67Zn", "quadrupole_coupling_size_MHz": 5.95, "highest_NQR_line_MHz": 1.74}}}, "ground_state": {"method": "r²SCAN", "program": "our DFT code", "energy_above_hull_meV_per_atom": 23, "magnetic_order": "none"}, "notes_on_the_results": {"notes": ["The gradient at Ni1 and Ni2 is less sure than the known error says. In our repeats of gradients over 0.3 × 10²¹ V/m² that passed our other checks, our DFT code's and VASP's sizes differed by over a quarter at 17 of 48 sites of Ni and 12 of 44 of Ir, against 4% of all others.", "At Ni1 and Ni2, a coarser mesh of k-points may change the gradient by up to a quarter, or by 0.04 × 10²¹ V/m² where it is small."]}, "run_times": {"this_property": ["Our DFT code, r²SCAN single point with electric field gradients (8 atoms, 4,096 k-points): 19 s on 16 vCPUs (AMD EPYC).", "Our DFT code, r²SCAN single point with electric field gradients (8 atoms, 1,944 k-points): 31 s on 4 vCPUs (AMD EPYC).", "Together these used 7.1 vCPU-minutes."]}}